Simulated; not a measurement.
{"material": "amorphous Si₉₅C₅ at 2.349 g/cm³", "nominal_atomic_percent": {"C": 5.0, "Si": 95.0}, "how_its_cells_were_made": "Learned potentials (NEPs) cooled 6 melts of about 100 atoms (starting temperature 2100 to 2300 K) at 4.8 to 300 K/ps, at the stated density. Of several coolings of each, the amorphous one of lowest energy was annealed by the learned potential PET-MAD. The amorphous ones were 5 from NEP89 and 1 from the NEP fitted to PBEsol. VASP, in r²SCAN+rVV10 without spin, then relaxed each glass's atoms at 0 K. Springs hindered gas molecules from forming while it was hot. The density is an input. So fast a quench leaves far more dangling bonds than a real film has, and the composition may really crystallise or unmix.", "cell": "Number 6 of 6. One cell's values scatter about the glass's.", "atoms_in_the_cell": {"C": 5, "Si": 95}, "structure": {"method": "A learned potential's quench, last relaxed in r²SCAN+rVV10 by our DFT code.", "cubic_cell_side_angstrom": 12.447, "positions_angstrom": {"C": [[3.11, 9.84, 2.66], [3.16, 11.39, 12.32], [4.46, 11.78, 12.11], [3.6, 11.78, 9.18], [1.32, 0.39, 10.36]], "Si": [[2.65, 2.41, 1.88], [7.62, 0.81, 11.85], [10.03, 2.35, 6.35], [2.31, 0.71, 8.85], [11.94, 6.48, 10.2], [9.93, 0.53, 4.76], [9.22, 1.8, 8.43], [0.19, 4.74, 11.56], [1.03, 0.41, 6.78], [3.99, 6.48, 8.78], [10.41, 12.41, 9.49], [8.34, 8.35, 3.38], [9.92, 6.69, 3.13], [5.83, 6.53, 0.62], [5.07, 11.98, 10.3], [6.45, 8.47, 10.39], [5.75, 0.17, 0.75], [1.91, 9.4, 7.6], [6.62, 11.42, 2.55], [10.21, 9.18, 11.18], [7.41, 11.36, 7.51], [12.33, 2.47, 6.5], [5.92, 9.57, 7.09], [8.86, 11.46, 10.93], [5.27, 3.29, 11.25], [10.84, 10.58, 8.0], [2.72, 8.13, 1.81], [9.75, 3.8, 9.72], [1.87, 9.29, 9.92], [9.5, 6.94, 12.07], [5.29, 2.84, 4.87], [2.2, 9.68, 4.35], [0.33, 5.93, 8.05], [0.31, 4.26, 5.04], [2.25, 7.08, 7.3], [8.09, 2.73, 2.71], [2.6, 4.71, 5.05], [0.72, 3.62, 8.29], [6.69, 6.99, 4.29], [5.48, 5.76, 2.76], [7.11, 6.24, 9.68], [4.05, 8.27, 10.3], [2.23, 11.13, 1.56], [11.2, 6.72, 1.27], [11.93, 3.08, 10.18], [3.71, 7.24, 12.32], [9.0, 4.32, 11.89], [7.76, 0.65, 3.9], [10.89, 0.74, 0.66], [0.46, 8.25, 1.02], [2.46, 5.31, 11.84], [3.0, 7.65, 5.17], [7.9, 8.22, 7.29], [2.11, 4.64, 1.61], [0.07, 8.54, 11.14], [8.12, 9.86, 1.62], [9.15, 9.05, 5.46], [3.63, 4.43, 10.04], [3.11, 2.58, 4.17], [11.42, 5.84, 6.18], [2.94, 2.95, 8.39], [6.78, 4.97, 11.62], [9.67, 8.66, 8.83], [6.21, 1.51, 10.08], [6.16, 0.89, 5.67], [12.12, 0.88, 10.88], [12.33, 9.68, 4.29], [9.39, 4.62, 5.99], [11.56, 3.41, 3.18], [7.44, 8.14, 0.1], [4.29, 3.99, 6.66], [5.19, 8.54, 5.09], [0.19, 10.65, 6.53], [1.5, 0.56, 2.79], [7.02, 1.21, 7.88], [4.3, 11.74, 5.49], [7.51, 6.09, 6.3], [11.05, 7.76, 4.91], [3.19, 6.16, 3.14], [3.88, 10.67, 7.67], [5.93, 3.51, 2.71], [11.62, 1.05, 2.95], [2.41, 0.49, 4.96], [12.25, 4.68, 1.39], [4.8, 2.32, 0.99], [2.33, 11.38, 10.64], [9.61, 6.3, 9.64], [9.04, 2.25, 0.59], [4.75, 10.31, 3.6], [7.02, 10.62, 9.75], [12.28, 10.28, 1.91], [9.49, 4.39, 3.67], [5.83, 5.46, 7.77], [10.16, 10.86, 0.75], [9.43, 11.19, 6.26]]}}, "density": {"method": "It's an input.", "g_per_cm3": 2.35}, "pressure": {"method": "The static pressure at that density, in r²SCAN+rVV10 by our DFT code.", "known_error": "It was within 1.5 GPa of VASP's in 19 films. It depends on the quench, and isn't a prediction of a deposited film's stress.", "gpa": 0.0}, "thermal_conductivity": {"method": "Calculated by the harmonic theory of Allen and Feldman, in r²SCAN+rVV10 without spin, by our plane-wave PAW DFT code. That relaxed the cell's atoms again at its volume, to 0.003 eV/Å, and found its force constants by perturbation theory, at 500 eV and the k-point (¼, ¼, ¼). They were interpolated to 4×4×4 wavevectors. The long-ranged forces of the Born charges are left out in this cell, where the filled and empty levels at that k-point, which may be a defect's, lie within 0.5 eV, and the levels there are smeared by 0.05 eV. A mode's diffusivity sums its couplings to the others by the heat flux, and we gave that sum's delta function a Gaussian's standard deviation of 1.1 meV, which is four spacings of the lower half of the modes. The modes have Bose–Einstein statistics, and the structure is frozen at every temperature. Anharmonicity, the long free paths of sound waves, any electrons' heat and a film's interfaces are left out.", "known_error": "It failed its check, and can read far too low. For 17 films of silicon nitride, silicon and carbon at room temperature, it gave a median 0.7 of the measured value, and 0.4 to 1.0 for eight in ten. It told them apart no better than one constant does. Hydrogenated silicon came out at a third of the measured value, and a bulk diamond-like carbon at under a tenth. Three carbon films read 0.8 to 1.5 at room temperature, and 0.4 to 0.9 at 100 K.", "cautions": ["Some of these results are doubtful; see the notes after them."], "at_300_k_w_per_m_k": 0.765, "along_x_y_and_z_at_300_k_w_per_m_k": [0.798, 0.711, 0.787], "by_temperature_w_per_m_k": {"100 K": 0.459, "150 K": 0.605, "200 K": 0.687, "250 K": 0.735, "300 K": 0.765, "400 K": 0.798, "500 K": 0.814, "600 K": 0.824}, "notes_on_the_results": {"cautions": ["In this cell, halving or doubling the Gaussian changes the value at 300 K by 10%.", "In this cell, halving or doubling the Gaussian changes the value at 100 K by 16%."]}}, "run_times": ["r²SCAN+rVV10 relaxation, perturbation theory and Allen–Feldman sums in our DFT code (100 atoms): 1,364 s on 16 vCPUs (AMD EPYC)."]}